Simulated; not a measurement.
{"formula": "RbBaPdF6", "space_group": "Imma", "property": "electric field gradients and quadrupole couplings", "method": {"name": "r²SCAN", "program": "dft", "known_error": "In our tests on 74 crystals, none a known magnet or with a U, 83 quadrupole couplings lay typically 10% from the measured ones, but small ones can be far off, and in four salts with nearly degenerate d orbitals Fe's Mössbauer splittings were mostly 1.6 to 3 times too large."}, "notes": ["The gradients are for atoms at rest. Vzz is the tensor's principal value of largest size. A coupling is the size of eQVzz/h, for the isotope's tabulated quadrupole moment Q (Stone, IAEA, INDC(NDS)-0833, 2021). A site's number counts its element's sites in the structure's order.", "The gradients are those of the magnetic state, whose order, uneven filling of the orbitals or slight distortion can give a site a gradient or an asymmetry that the structure's symmetry forbids. Where it makes a site's atoms differ, the largest is given. An NQR line leaves out the hyperfine field of that order, which would split it.", "The remaining notes are on the crystal's structure and ground state.", "r²SCAN can choose the wrong magnetic order, or give one to a crystal that really has none."], "caution": "Some of these results are doubtful; see the notes after them.", "values": {"sites": {"Rb": {"Vzz_1e21_V_per_m2": -4.85, "asymmetry": 0.31, "Vzz_axis": "along c (towards a neighbouring F)", "isotope": "87Rb", "quadrupole_coupling_size_MHz": 15.7, "highest_NQR_line_MHz": 7.96}, "Ba": {"Vzz_1e21_V_per_m2": -10.5, "asymmetry": 0.58, "isotope": "137Ba", "quadrupole_coupling_size_MHz": 60.1, "highest_NQR_line_MHz": 31.7}, "Pd": {"Vzz_1e21_V_per_m2": null}, "F1": {"Vzz_1e21_V_per_m2": 12.8, "asymmetry": 0.15}, "F2": {"Vzz_1e21_V_per_m2": -0.5, "asymmetry": 0.96}, "F3": {"Vzz_1e21_V_per_m2": 16.8, "asymmetry": 0.06}}}, "structure": {"cell": {"a": 8.176, "b": 8.374, "c": 10.054}, "sites": [["Rb", "4e", 0, 0.25, 0.5823], ["Ba", "4a", 0, 0, 0], ["Pd", "4c", 0.25, 0.25, 0.25], ["F", "4e", 0, 0.25, 0.1788], ["F", "4e", 0, 0.25, 0.8584], ["F", "16j", 0.2095, 0.0855, 0.3842]], "relaxed_in": "r²SCAN", "starting_structure": "a calculated one from the Alexandria database"}, "ground_state": {"method": "r²SCAN", "program": "dft", "energy_above_hull_meV_per_atom": 45, "magnetic_order": "antiferromagnetic"}, "notes_on_the_results": {"notes": ["In 10²¹ V/m², Vzz comes out as −10.7 (asymmetry 0.01) at Pd. That isn't given as a value, since it's what is left of large parts that cancel, on which our codes have disagreed.", "Where the asymmetry is near 1, Vzz's sign and axis say little.", "The remaining notes are on the crystal's structure and ground state.", "Without a U, the gap in r²SCAN of a compound with moments on an open d shell can be several times too narrow."]}, "run_times": {"this_property": ["r²SCAN single point with electric field gradients (18 atoms, 5×5×5 k-mesh, spin-polarised): 49 s on 16 vCPUs (Intel Xeon)."]}}